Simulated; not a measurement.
{"formula": "HfTi3Al3", "space_group": "P6_3/m", "property": "optical response and colour of a metal", "method": {"name": "r²SCAN", "program": "dft", "known_error": "In our tests on 21 metals, its reflectance near 633 nm missed the measured one by 4 percentage points in the median, but by 19 to 28 in copper, TiN and AuAl₂, and in an earlier test by 38 in VN."}, "notes": ["The spectrum is that of independent particles, without local fields or spin–orbit coupling. The free electrons' damping isn't calculated, but taken as 0.1 eV. The transitions between bands are smeared by 0.1 eV, and their lifetimes, which would smooth peaks and dips, are left out.", "A reflectance is a flat surface's at normal incidence, and the colour is that of its mirror reflection in daylight. They and ε are means over polarisations. The film is free-standing and has that mean ε, and the sunlight is AM1.5G. The sphere is far smaller than the wavelength, and a value for a range is a mean over photon energy.", "The lowest plasmon is taken as the first energy at which ε₁ rises through zero with an ε₂ under 2, or under 5 if that zero is sharp. The strongest peak of energy loss can lie far higher. Over 8 eV ε₁ often grazes zero, so the plasmon can be many eV wide, and another zero could have counted. Its energy hasn't been tested against measurement."], "values": {"unscreened_plasma_energy_of_free_electrons_eV": 1.95, "least_unscreened_plasma_energy_over_polarisations_eV": 1.67, "polarisation_of_plasmon_and_onset": "along c", "lowest_plasmon_eV": 16.61, "interband_onset_eV": null, "reflectance_percent": {"450 nm": 55, "550 nm": 53, "633 nm": 55, "650 nm": 55}, "permittivity_at_633_nm": {"ε1": 2.3, "ε2": 24}, "interband_ε2": {"0.5 eV": 58, "0.75 eV": 49, "1 eV": 36, "1.25 eV": 34, "1.5 eV": 29, "2 eV": 23, "3 eV": 18, "5 eV": 6.9}, "colour_CIELAB": {"L*": 78, "a*": 1, "b*": -2, "C*": 2}, "sunlight_absorbed_by_an_opaque_piece_percent": 43, "daylight_through_a_10_nm_film_percent": 20, "width_of_hyperbolic_range_eV": 0.0, "absorption_of_a_small_sphere_in_water_um2_per_um3": {"400 to 700 nm": 12, "700 to 1350 nm": 4.2}, "mean_interband_ε2_from_800_to_2500_nm": 40}, "structure": {"cell": {"a": 7.771, "c": 4.54}, "sites": [["Hf", "2c", "1/3", "2/3", 0.25], ["Ti", "6h", 0.0126, 0.2279, 0.25], ["Al", "6h", 0.4625, 0.3829, 0.25]], "relaxed_in": "r²SCAN", "starting_structure": "a calculated one from the Alexandria database"}, "ground_state": {"method": "r²SCAN", "program": "dft", "energy_above_hull_meV_per_atom": 64, "magnetic_order": "none"}, "notes_on_the_results": {"notes": ["The free electrons' plasma energy is 1.95 eV (1.7 across c and 2.4 along c). The plasmon is given for light polarised along c, where the crystal conducts best. That polarisation's ε₁ first rises through zero at 0.24 eV, but with an ε₂ of 92 that is too damped to count as a plasmon. The lowest zero that is sharp, or has little loss, is the plasmon at 16.61 eV.", "Up to 8 eV, the mean ε₂ of the transitions between bands has a local peak of 9.0 at 6.7 eV. For light polarised along c, the ε₂ of the transitions between bands is already over 1 at 0.3 eV, the lowest energy that is looked at, so no onset is given. A clear window, in which it stays under 1 just above the plasmon, is looked for only where the plasmon lies under 5 eV.", "At 633 nm, depending on the polarisation, it reflects 57% across c and 50% along c, a contrast of 6 points by the unrounded values.", "The absorption of a small sphere of it in water has no strong, clear peak between 0.5 and 5 eV, but rises to 72 μm² per μm³ by 5 eV. The sphere's plasmon needs ε₁ near −3.5 and a small ε₂.", "From 5.38 eV to 6.03 eV, ε₁ is negative for one polarisation and positive for another, and that is the widest of several such stretches. But to count as hyperbolic it has to be larger in size than ε₂ in both, and no such range is 0.05 eV wide. Within that stretch it comes nearest at 5.56 eV, where ε is 0.73 + 6.6i across c and −1.1 + 7.9i along c."]}, "run_times": {"this_property": ["r²SCAN single point with independent-particle optics (14 atoms, 360 k-points, 183 bands, k·p interpolation between the k-points): 1.9 min on 4 vCPUs (AMD EPYC)."]}}